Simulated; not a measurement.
{"formula": "Tl3AsSe3", "space_group": "R3m", "property": "relaxed structure and ground state", "method": {"name": "LAK", "program": "VASP 6.6.1", "in_general": "The crystal is relaxed with density functional theory in VASP, a plane-wave PAW code, using LAK, a meta-GGA functional, with spin. DFT starts from a learned potential's guess (PET-MAD or PET-OMat) where that lies near the starting structure, and from the starting structure too where the guess goes far. A few collinear magnetic orders are tried wherever a moment survives, and the relaxation keeps the starting symmetry unless such an order lowers it. All this is at 0 K, for perfectly ordered crystals, without zero-point energy, spin–orbit coupling, a Hubbard U or long-range dispersion forces. VASP gives the energies, forces and stresses, and our own optimiser moves the atoms and the cell, with the stress corrected for the finite cutoff.", "caveats": ["Spin–orbit coupling, which is left out, may narrow this gap. In our tests on 202 insulators with thallium, pooled over methods from PBE and r²SCAN to hybrids and G₀W₀, it took 0.15 eV off the gap in the median, and up to 1.0."]}, "structure": {"cell": {"a": 10.46, "c": 7.371}, "sites": [["Tl", "9b", 0.134, 0.866, 0], ["As", "3a", 0, 0, 0.581], ["Se", "9b", 0.1207, 0.8793, 0.4421]], "relaxed_in": "LAK", "starting_structure": "a calculated one from the Materials Project", "before_relaxation": {"space_group": "R3m", "cell": {"a": 10.11, "c": 7.133}, "sites": [["Tl", "9b", 0.1321, 0.8679, 0], ["As", "3a", 0, 0, 0.5914], ["Se", "9b", 0.1235, 0.8765, 0.4455]]}}, "values": {"volume_Å3_per_atom": 33.26, "density_g_per_cm3": 6.6, "formation_energy_eV_per_atom": -0.437, "band_gap_eV": 1.28, "least_direct_gap_eV": 1.51, "magnetic_order": "none"}, "notes_on_the_results": {"notes": ["Relaxed Tl₃AsSe₃: space group R3m, 7 atoms in the primitive cell, 33.26 Å³ per atom, 6.60 g/cm³", "Neighbours: Tl has 5 Se (2 at 3.25, 1 at 3.27 and 2 at 3.76 Å) [1 more Se at 4.12 Å]. As has 3 Se at 2.41 Å [AsSe₃ trigonal pyramid]. Se has 1 As at 2.41 Å and 5 Tl (2 at 3.25, 1 at 3.27 and 2 at 3.76 Å). The shortest Tl–As distance is 3.93 Å.", "Formation energy: −0.437 eV per atom, from hcp Tl (space group P6_3/mmc), grey As (space group R-3m) and trigonal Se (space group P3_121).", "Magnetism: no moments survive from a start with parallel spins.", "Band gap (LAK): 1.28 eV, indirect, from Γ to the zone-boundary point k = (0, 1, 0.5). The least direct gap is 1.51 eV, at the zone-boundary point k = (0, 1, 0.5). Spin–orbit coupling, which is left out, may narrow this gap. In our tests on 202 insulators with thallium, pooled over methods from PBE and r²SCAN to hybrids and G₀W₀, it took 0.15 eV off the gap in the median, and up to 1.0. Here k is in the reciprocal axes of the conventional cell."]}, "run_times": {"this_calculation": ["VASP, LAK single point (7 atoms, 3×3×3 k-mesh, spin-polarised, light settings): 83 s on 4 vCPUs (Intel Xeon).", "The learned potential PET-OMat, finite-difference Hessian to precondition DFT's relaxation, 2 runs (7 atoms): 10 to 11 s each on 4 vCPUs (AMD EPYC).", "VASP, LAK relaxation (7 atoms, 3×3×3 k-mesh, 5 steps): 4.1 min on 4 vCPUs (Intel Xeon).", "VASP, LAK relaxation (7 atoms, 100 k-points, 4 steps): 2.7 min on 16 vCPUs (Intel Xeon).", "VASP, LAK single point with band energies (7 atoms, 54 k-points, bands at 68 k-points): 5.8 min on 4 vCPUs (Intel Xeon).", "Together these used 89 vCPU-minutes."]}}